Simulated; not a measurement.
{"formula": "Ba4NiO6", "space_group": "R-3c", "property": "lattice thermal conductivity", "of": {"temperature_K": 600}, "method": {"name": "the phonons' Boltzmann equation with three-phonon, four-phonon and isotope scattering, and wave-like tunnelling between branches, on forces from r²SCAN+U", "program": "The DFT code, phono3py 4.13 and FourPhonon 1.3, with our own scripts for the force constants", "known_error": "In our test of r²SCAN near 300 K on 7 crystals with such strongly damped phonons, it was typically a factor of 1.4 from the measured value, and mostly too low."}, "notes": ["The crystal is taken as perfectly ordered, and any mixing of its elements on one kind of site, as in a solid solution, would usually lower the conductivity, and greatly if their masses differ widely.", "The conductivity is a mean over directions, for the perfect lattice as it is at 0 K, whether or not that survives to this temperature.", "The force constants were fitted to the forces in 64 randomly displaced supercells, with Born charges found by perturbation theory with r²SCAN+U.", "The strongest bonds set the cubic forces' share, which says little of a loosely held atom.", "The carriers' medians are weighted by the heat that each mode carries, and that of the free path needn't be the product of the other two. These medians follow whichever modes still carry the heat, so more scattering can raise them.", "Branches are counted from the lowest at each wavevector.", "The phonons' mesh has 375 wavevectors, and a listed mode's share of the heat is that of all its equivalent wavevectors together. The modes nearest Γ also stand for the longer waves that the mesh misses, so their shares, and those of the lowest frequencies, depend on the mesh.", "Tunnelling between branches is in the conductivity, and is left out of the shares of the heat and of the medians.", "An element's sites are numbered in the order in which the structure lists them.", "Wavevectors q are in the reciprocal axes of the conventional cell.", "The remaining notes are on the crystal's structure and ground state.", "In a compound of low-spin Fe, Co or Ni without moments, the gap in r²SCAN+U can be too wide as well as too narrow."], "caution": "Some of these results are doubtful; see the notes after them.", "values": {"conductivity_W_per_m_K": 1.6, "conductivity_by_axis_W_per_m_K": {"a": 1.6, "b": 1.6, "c": 1.8}, "isotopically_pure_conductivity_W_per_m_K": 1.6, "conductivity_in_100_nm_grains_W_per_m_K": 1.4, "conductivity_by_axis_within_one_100_nm_grain_W_per_m_K": {"a": 1.3, "b": 1.3, "c": 1.5}, "frequency_below_which_heat_is_carried_in_100_nm_grains_cm-1": {"50%": 56, "90%": 221}, "percent_of_heat_by_the_lowest_three_branches_in_100_nm_grains": 55, "lattice_thermal_diffusivity_mm2_per_s": 0.7, "isochoric_heat_capacity_MJ_per_m3_K": 2.36, "heat_carriers": {"median_free_path_nm": 12, "median_speed_km_per_s": 2.2, "median_lifetime_ps": 5.2, "percent_of_heat_capacity_that_carries_half_the_heat": 0.72}, "frequency_below_which_heat_is_carried_cm-1": {"50%": 43, "90%": 179}, "percent_of_heat_by_frequency_cm-1": {"0 to 50": 55, "50 to 100": 24, "100 to 150": 8, "150 to 200": 4, "200 to 250": 2, "250 to 300": 1, "300 to 350": 1, "350 to 400": 1, "over 400": 4}, "percent_of_heat_by_branch": {"1": 17, "2": 26, "3": 20, "4": 2, "5": 7, "6": 1, "7 to 66": 27}, "modes_that_carry_the_most_heat": [{"branch": 3, "at": "q = (1/5, 0, 0)", "equivalent_wavevectors": 6, "frequency_cm-1": 35, "speed_km_per_s": 4.3, "lifetime_ps": 15, "percent_of_heat": 8.0}, {"branch": 2, "at": "q = (1/5, 0, 0)", "equivalent_wavevectors": 6, "frequency_cm-1": 19, "speed_km_per_s": 2.4, "lifetime_ps": 32, "percent_of_heat": 5.3}, {"branch": 3, "at": "q = (0, 0, 1/5)", "equivalent_wavevectors": 2, "frequency_cm-1": 28, "speed_km_per_s": 5.0, "lifetime_ps": 23, "percent_of_heat": 3.7}, {"branch": 2, "at": "q = (0, 1/5, 1/5)", "equivalent_wavevectors": 6, "frequency_cm-1": 26, "speed_km_per_s": 2.6, "lifetime_ps": 22, "percent_of_heat": 3.5}, {"branch": 2, "at": "q = (1/5, 0, 1/5)", "equivalent_wavevectors": 6, "frequency_cm-1": 26, "speed_km_per_s": 2.6, "lifetime_ps": 19, "percent_of_heat": 2.9}, {"branch": 1, "at": "q = (0, 1/5, 1/5)", "equivalent_wavevectors": 6, "frequency_cm-1": 22, "speed_km_per_s": 2.4, "lifetime_ps": 22, "percent_of_heat": 2.8}, {"branch": 3, "at": "q = (1/5, 0, 1/5)", "equivalent_wavevectors": 6, "frequency_cm-1": 40, "speed_km_per_s": 3.9, "lifetime_ps": 7.6, "percent_of_heat": 2.5}, {"branch": 1, "at": "q = (1/5, 0, 0)", "equivalent_wavevectors": 6, "frequency_cm-1": 17, "speed_km_per_s": 2.1, "lifetime_ps": 16, "percent_of_heat": 2.0}], "heat_capacity_weighted_anharmonic_linewidth_percent_of_frequency": 5.5, "cubic_forces_at_classical_thermal_displacements_percent_of_harmonic": 23, "four_phonon_percent_of_heat_carrying_phonons_scattering": 9, "tunnelling_percent_of_conductivity": 22}, "structure": {"cell": {"a": 10.082, "c": 12.657}, "sites": [["Ba", "6a", 0, 0, 0.25], ["Ba", "18e", 0.3706, 0, 0.25], ["Ni", "6b", 0, 0, 0], ["O", "36f", 0.0187, 0.1688, 0.4105]], "relaxed_in": "r²SCAN+U (U = 2.4 eV on Ni)", "starting_structure": "a guess, made by putting other elements into another crystal's structure, and relaxing or resizing it with learned potentials"}, "ground_state": {"method": "r²SCAN+U", "program": "dft", "energy_above_hull_meV_per_atom": 57, "magnetic_order": "none"}, "notes_on_the_results": {"notes": ["The conductivity would be 8% higher without four-phonon scattering, and unchanged in the relaxation-time approximation.", "Our own correction for the longest sound waves, which phono3py's mesh samples poorly, gives 11% of the conductivity.", "The grains' walls are taken to scatter every phonon. The conductivity in grains includes 0.37 W/(m K) of tunnelling, which was calculated again with the walls' scattering added to the modes' widths. The values by axis within one grain include tunnelling.", "Tunnelling isn't calculated again for the mean values without four-phonon scattering and with one isotope of each element, but is held at 0.37 W/(m K).", "By the fitted force constants, the lowest optical mode at Γ is 53 cm⁻¹, with 93% of its kinetic energy on Ba (64% on Ba1 and 28% on Ba2); and the lowest mode of the waves that double the cell, at q = (0, 1/2, 1), is 43 cm⁻¹, with 94% of its kinetic energy on Ba (47% on Ba1 and 47% on Ba2). A mode can be low because its atoms are heavy, so these shares needn't show which atom is held most loosely.", "At 600 K its phonons are strongly damped. Heat then also shifts their frequencies, which is left out, and can change the value by a third or more.", "A separate calculation of its harmonic spectrum, by frozen waves, found no imaginary mode at its own wavevectors."]}, "run_times": {"this_property": ["Drawing of randomly displaced supercells: 2 s on 4 vCPUs (AMD EPYC).", "r²SCAN+U single point, 68 runs: from 9 s (66 atoms, 6 k-points) to 66 s (110 atoms, 12 k-points) on 16 vCPUs (AMD EPYC), summing to 31 min.", "r²SCAN+U DFPT permittivity and Born charges with their ground state (22 atoms, 54 k-points, 96-point k-mesh for the field's response in a reduced basis): 3.4 min on 16 vCPUs (AMD EPYC).", "phono3py and FourPhonon, phonon Boltzmann transport with three-phonon scattering and randomly sampled four-phonon processes, after a fit of force constants to given forces (22 atoms, 375 three-phonon q-points): 5.9 min on 16 vCPUs (Intel Xeon).", "Together these used 11 vCPU-hours."]}}